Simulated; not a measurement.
{"formula": "BaMg2Sb2", "space_group": "P-3m1", "property": "point defect", "of": {"defect": "interstitial Sb"}, "method": {"name": "HSE06 supercell at one k-point, with the atoms held where r²SCAN+rVV10 left them after a search in PBEsol, and corrected for its size", "program": "VASP 6.6.1, with our DFT code for the band gap and the permittivities, and pydefect 0.10.1 for the correction"}, "notes": ["Charges from +3 to −3 were calculated, in a supercell of 50 atoms whose images lie 11.6 Å apart. There, at one mean-value k-point, away from Γ, VASP relaxed 26 defect structures with PBEsol, and then, with r²SCAN+rVV10, the best at each charge that the defect held. A relaxation stops, often at its first step in the second functional, once it is predicted to gain under 4 meV more in the first or 8 meV in the second, and that gain is counted. One that runs out of steps may have up to 50 meV left. The size correction (after Kumagai and Oba) uses a static permittivity of 13.7 to 15.5 by axis.", "Each charge's spin was chosen at a k-point that splits degenerate levels, and in PBEsol unless another came close there, so a higher one may be the true one. Only its likeliest places were calculated, so a lower one may have been missed. Only the nearest neighbours are listed, so longer bonds may be left out.", "The remaining notes are on the crystal's structure and ground state.", "Without spin–orbit coupling, a narrow gap in r²SCAN+rVV10 of a compound of Sb, Te, Hg or Tl can be too wide as well as too narrow.", "With spin–orbit coupling a gap in r²SCAN+rVV10 is usually too narrow, so it needn't be nearer the real one than the gap without."], "caution": "Some of these results are doubtful; see the notes after them.", "values": {"host_band_gap_eV": 1.36, "stable_charges": [3, 2, 1, 0, -1], "further_charges_may_be_stable": true, "transition_levels": [{"charges": "+3/+2", "above_valence_band_eV": 0.23, "below_conduction_band_eV": 1.13}, {"charges": "+2/+1", "above_valence_band_eV": 0.38, "below_conduction_band_eV": 0.98}, {"charges": "+1/0", "above_valence_band_eV": 0.96, "below_conduction_band_eV": 0.41}, {"charges": "0/-1", "above_valence_band_eV": 1.06, "below_conduction_band_eV": 0.3}]}, "structure": {"cell": {"a": 4.773, "c": 8.145}, "sites": [["Ba", "1a", 0, 0, 0], ["Mg", "2d", "1/3", "2/3", 0.3764], ["Sb", "2d", "1/3", "2/3", 0.7316]], "relaxed_in": "r²SCAN+rVV10", "starting_structure": "a measured one from the Crystallography Open Database"}, "ground_state": {"method": "r²SCAN+rVV10", "program": "our DFT code", "energy_above_hull_meV_per_atom": 0, "magnetic_order": "none"}, "notes_on_the_results": {"notes": ["VASP then ran HSE06 on eight of the defect's structures and on the perfect cell, with the atoms held. Those are the states that were stable in r²SCAN or might become so, and the hybrid hasn't tested any other charge. The valence-band top is the perfect cell's highest level, moved by r²SCAN's step from its k-point to the true top, and the gap of 1.4 eV is HSE06's by our DFT code. These values leave out spin–orbit coupling, which narrows the ground state's gap by 0.21 eV.", "As the Fermi level rises through the gap, the defect's charge goes from +3 to +2, then +1, then 0, then −1. (+3/+2) lies 0.23 eV above the valence-band top and 1.13 eV below the conduction-band bottom. (+2/+1) lies 0.38 eV above the valence-band top and 0.98 eV below the conduction-band bottom. (+1/0) lies 0.96 eV above the valence-band top and 0.41 eV below the conduction-band bottom. (0/−1) lies 1.06 eV above the valence-band top and 0.30 eV below the conduction-band bottom.", "Counting from the valence-band top, the study from r²SCAN+rVV10's energies, in the same gap, has (+3/+2) at 0.19 eV; (+2/+1) at 0.42 eV; (+1/0) at 0.82 eV; (0/−1) unsettled at 1.18 eV. That study's energy at a charge of 0 isn't plain r²SCAN's, whose self-interaction tends to spread a carrier. The trapped electron's energy is taken from its orbital, as calculated in the same structure without that carrier. Not all of that study's levels are settled.", "At a charge of −1, it has 6 Mg at 2.82 to 3.24 Å, 1 Sb at 2.93 Å and 1 Ba at 3.57 Å. At a charge of 0, with one unpaired electron and 77% of the atoms' spin on three Sb, it has 6 Mg at 3.00 to 3.04 Å, 6 Sb at 3.22 to 3.62 Å and 2 Ba at 3.98 Å. At a charge of +1, it has 6 Mg at 3.05 to 3.08 Å, 6 Sb at 3.24 to 3.65 Å and 2 Ba at 4.04 Å. At a charge of +2, with one unpaired electron and 45% of the atoms' spin on one Sb, it has 6 Mg at 3.11 Å, 6 Sb at 3.25 to 3.47 Å and 2 Ba at 4.09 Å. At a charge of +3, it has 6 Mg at 3.14 to 3.17 Å, 6 Sb at 3.25 to 3.31 Å and 2 Ba at 4.13 Å.", "With self-interaction taken out, the study in r²SCAN traps an electron 0.55 eV from the conduction-band bottom, at a charge of 0. Methods can differ by half an eV or more on such a carrier, even on one structure.", "That near the valence-band top, and at so high a charge, (+3/+2) may not lie in the gap at all, given the error of the correction for the cell's size. The search stops at a charge of +3, though the defect has more electrons to lose. So a level may be missing where the Fermi level is low. Not every starting structure settled in the search for a distortion that traps an electron at a charge of +1, so a lower state at a charge of 0 may have been missed.", "In r²SCAN another spin lay about as low at a charge of −1. The hybrid wasn't run with that spin, so such a charge may be more stable than it seems here.", "The charges +2 and 0 are stable by 0.07 eV at most, which is within this method's error, so they may not all be stable.", "The remaining notes are on the crystal's structure and ground state.", "Learned potentials relaxed some other structures of this formula and put them higher, and DFT didn't calculate them, so one may still be lower."], "on_the_method": {"known_error": "This sort of defect wasn't checked systematically, but donors' levels deeper than 0.1 eV were 0.3 eV from measured ones on average, and anion vacancies' 0.5 eV."}}, "run_times": {"this_property": ["Our DFT code, r²SCAN single point, 2 runs (5 atoms): 6 s (75 k-points) and 9 s (288 k-points) on 4 vCPUs.", "Our DFT code, r²SCAN single point with band energies, 3 runs (5 atoms, 75 k-points): from 7 s (bands at 18 k-points) to 12 s (bands at 68 k-points) on 4 vCPUs (AMD EPYC), summing to 30 s.", "Our DFT code, HSE06 single point with band energies (5 atoms, 144 k-points, bands at 2 k-points): 50 s on 16 vCPUs (AMD EPYC).", "Our DFT code, r²SCAN single point with band energies (5 atoms, 144 k-points, bands at 4 k-points): 7 s on 4 vCPUs (AMD EPYC).", "Our DFT code, r²SCAN DFPT Γ-point phonons, permittivity and Born charges with their ground state (5 atoms, 144 k-points, 405-point k-mesh for the density and further k-points of its own for the field's response): 33 s on 16 vCPUs (AMD EPYC).", "pydefect, finite-size charge corrections, 43 runs: 2 to 3 s each on 4 vCPUs, summing to 99 s.", "Its runs, timed or not, include those on the perfect crystal, and the semilocal search for the defect's structures."]}}